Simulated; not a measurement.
{"formula": "Sr4Ta3VO12", "space_group": "Im-3m", "property": "magnetic moments under pressure", "method": {"name": "r²SCAN+U (U = 1 eV on V), from cells of slightly less and more volume with the shape and atoms relaxed, at 0 K", "program": "dft", "known_error": "In our tests of r²SCAN on three strongly magnetic metals, the net moment's fall with pressure was within 12% of the measured one in two of them, but three times too small in YFe₂, and in 29 crystals whose d ln m/d ln V was 1 or more, another meta-GGA found no magnetic order in half, and typically differed by a factor of two in the rest."}, "notes": ["The values leave out spin–orbit coupling.", "The remaining notes are on the crystal's structure and ground state.", "r²SCAN+U can choose the wrong magnetic order, or give one to a crystal that really has none."], "caution": "The crystal's structure or ground state is in some doubt; see the notes after the results.", "values": {"log_moment_slope_with_log_volume": 1.31, "hydrostatic_bulk_modulus_GPa": 172}, "structure": {"cell": {"a": 8.031}, "sites": [["Sr", "8c", 0.25, 0.25, 0.25], ["Ta", "6b", 0, 0.5, 0.5], ["V", "2a", 0, 0, 0], ["O", "12d", 0.25, 0, 0.5], ["O", "12e", 0.2564, 0, 0]], "relaxed_in": "r²SCAN+U (U = 1 eV on V)", "starting_structure": "a calculated one from the Alexandria database"}, "ground_state": {"method": "r²SCAN+U", "program": "dft", "energy_above_hull_meV_per_atom": 35, "magnetic_order": "ferromagnetic"}, "notes_on_the_results": {"notes": ["With 2% less and more volume (steps of 0.02 in ln V), and the shape and atoms relaxed, in the same magnetic order, the pressure changes by +3.61 and −3.28 GPa, which is a bulk modulus of 172 GPa.", "The integral of the spin density's size, which is 0.16 μB per atom, changes by −2.65% when squeezed and by +2.61% when stretched, so d ln m/d ln V is 1.31. The net moment doesn't change.", "The remaining notes are on the crystal's structure and ground state.", "The crystal comes out as a metal with its U, which suits insulators: a U favours moments, and an order of charges or orbitals that would open a gap can be missed."]}, "run_times": {"this_property": ["r²SCAN+U relaxation in a fixed cell, 5 runs (20 atoms, 7×7×7 k-mesh, spin-polarised): from 16 s to 31 s (both of those: 3 steps) on 16 vCPUs (AMD EPYC), summing to 2.1 min."]}}